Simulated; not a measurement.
{"conductor": "Al (fcc)", "space_group": "Fm-3m (225)", "shape": "a free-standing wire along [110]", "atoms_in_the_bare_cut's_repeat": "Al14", "nominal_diameter_nm_at_r²SCAN's_lattice": 1.0, "series": ["The wires of Al (fcc) along [110]"], "about": "The ballistic conductance counts the channels that are open along the current, with the atoms at rest. It's the most that this perfect periodic structure could pass, with ideal contacts, and isn't a resistivity: a real line conducts far less once it's longer than a mean free path, and roughness can scatter its surface's states most.", "method": "Plane-wave PAW DFT in VASP, in r²SCAN, PBEsol and RPBE, at 450 eV, with the datasets Al, about 11 Å of vacuum and no dipole correction. The structure is r²SCAN's, and in PBEsol and RPBE it's scaled evenly to that method's own bulk volume, without being relaxed again. The self-consistent run, which gives the work function, has a Gaussian smearing of 0.06 eV, and k-points that span 60 Å or more. In its fixed potential we took the bands and their slopes at 67 k-points in r²SCAN, on a mesh that is 3 times as fine near the Fermi level. Our own script then continued each level linearly across its cell of that mesh, found the chemical potential at 300 K, and averaged the number of open channels over the electrons' energies. The bulk's values are calculated likewise, along the same direction. The nominal diameter and cross-section are those of a cylinder that holds the conductor's atoms at the bulk's mean volume for an atom. The excess energy is at 0 K, over as much of the bulk crystal as its atoms make. 1 fΩ m² is 10⁻¹⁵ Ω m², and one quantum is 77.5 µS.", "structure_found_by": "Of the round cuts of about this diameter through the crystal, we took the one that breaks the fewest bonds for its girth, by a count of bonds and not by DFT. It keeps r²SCAN's bulk lattice along its axis, in the shortest repeat. PBEsol relaxed all its atoms, both as cut and from a shaken start with no symmetry. The shaken one ended no lower, to within 6 meV, so r²SCAN then relaxed the other. Longer repeats and other packings weren't searched, so it needn't be the lowest form, and a real wire might reconstruct or break up. r²SCAN's relaxation has 0.1 eV of smearing, and k-points that span 40 Å or more. With those it also tried a start with parallel moments and one with mixed signs. No moment of 0.1 μB stayed that lowers the cell by 3 meV, so the final runs start with no spin. r²SCAN was also searched again with its final run's settings, from parallel and mixed moments, and the lowest settled state is taken if it's over 3 meV lower, in that method alone and with no further relaxation.", "tests": "Our sums gave free electrons' exact conductance within 1% in one, two and three dimensions, but they can miscount at a node or a small gap, usually upwards, unless the mesh there is very fine. Several metals' bulk conductances are within about 1% of those that a second code, our DFT code, gave by another method, and CoSi's and CuAl2's within 3%. A finer mesh moved most tested bulks' by at most about 1%. In six wires, of Cu, Ru, Mo, NiAl, CoSi and NbAs, a cutoff of 600 eV, 5 Å more vacuum or denser k-points in the self-consistent run moved r²SCAN's conductance by at most 1.3%, its excess energy by 0.2% and its work function by 0.09 eV (2%). Two other settings matter more. ", "lab_check": "The conductance hasn't been checked against measurements. The work functions missed our check, on 24 clean faces of ten elements, in films of 1.5 nm or more, against Derry, Kern and Worth's recommended values (as arXiv:1902.07811 quotes them). On average r²SCAN's were 0.28 eV (5.9%) off, PBEsol's 0.20 eV (4.2%) and RPBE's 0.41 eV (8.7%), mostly too low, where our mark was 5%. Their changes between faces were 38 to 43% off, against a mark of 35%, though about 89% had the right sign.", "results": {"r²SCAN": {"ballistic_conductance_along": {"[110]": {"in_quanta_of_2e2_over_h": 16.0, "per_area_of_the_cross_section_per_fOhm_m2": 1.58, "the_bulk's_per_fOhm_m2": 1.37, "over_the_bulk's": 1.15, "quanta_with_the_chemical_potential_shifted_by_eV": {"-0.2": 16.4, "-0.1": 16.1, "+0.1": 16.2, "+0.2": 17.7}, "conductivity_over_the_bulk's_if_all_states_had_one_lifetime": 0.926}}, "density_of_states_at_the_chemical_potential_per_eV_and_atom_of_the_conductor": 0.625, "the_bulk's_density_of_states": 0.375, "work_function_eV": 4.06, "excess_energy_eV_per_atom": 0.446, "excess_energy_per_nominal_surface_J_m2": 1.13}, "PBEsol": {"lengths_scaled_by": 1.0072, "ballistic_conductance_along": {"[110]": {"in_quanta_of_2e2_over_h": 16.9, "per_area_of_the_cross_section_per_fOhm_m2": 1.64, "the_bulk's_per_fOhm_m2": 1.46, "over_the_bulk's": 1.13, "quanta_with_the_chemical_potential_shifted_by_eV": {"-0.2": 16.0, "-0.1": 16.7, "+0.1": 16.3, "+0.2": 17.5}, "conductivity_over_the_bulk's_if_all_states_had_one_lifetime": 0.961}}, "density_of_states_at_the_chemical_potential_per_eV_and_atom_of_the_conductor": 0.66, "the_bulk's_density_of_states": 0.405, "work_function_eV": 4.04, "excess_energy_eV_per_atom": 0.462, "excess_energy_per_nominal_surface_J_m2": 1.15}, "RPBE": {"lengths_scaled_by": 1.0187, "ballistic_conductance_along": {"[110]": {"in_quanta_of_2e2_over_h": 15.9, "per_area_of_the_cross_section_per_fOhm_m2": 1.51, "the_bulk's_per_fOhm_m2": 1.44, "over_the_bulk's": 1.05, "quanta_with_the_chemical_potential_shifted_by_eV": {"-0.2": 16.7, "-0.1": 16.9, "+0.1": 16.5, "+0.2": 17.9}, "conductivity_over_the_bulk's_if_all_states_had_one_lifetime": 0.925}}, "density_of_states_at_the_chemical_potential_per_eV_and_atom_of_the_conductor": 0.611, "the_bulk's_density_of_states": 0.411, "work_function_eV": 3.92, "excess_energy_eV_per_atom": 0.368, "excess_energy_per_nominal_surface_J_m2": 0.9}}, "agreement_on_the_conductance_per_area": {"[110]": {"range_across_methods_as_percent_of_their_mean": 9, "it_is": "above the bulk's in every method"}}, "inside_the_wire": {"about": "In r²SCAN. The shares of the conductance along [110] weigh each state by its projections on the atoms' spheres, which favour d orbitals.", "a_bond_joins_atoms_of_the_ideal_cut_within_A": 3.38, "percent_of_the_bulk's_bonds_lost": 25, "mean_change_in_a_bond's_length_percent": -1.0, "widest_distance_across_between_nuclei_A": 8.5, "percent_of_atoms_that_lost_a_bond": 71, "percent_of_the_conductance_on_those": 71}, "structure_in_r²SCAN": {"repeat_A": [[2.8202, 0.0, 0.0]], "currents'_directions": {"[110]": [1.0, 0.0, 0.0]}, "atoms_A": [["Al", 0.0, 5.646, 7.353], ["Al", 1.41, 6.509, 9.6], ["Al", 0.0, 4.104, 9.535], ["Al", 1.41, 3.241, 7.287], ["Al", 1.41, 8.091, 7.427], ["Al", 1.41, 4.762, 5.071], ["Al", 0.0, 7.184, 5.178], ["Al", 0.0, 8.957, 9.653], ["Al", 1.41, 4.988, 11.816], ["Al", 1.41, 1.659, 9.46], ["Al", 0.0, 2.375, 4.997], ["Al", 0.0, 7.375, 11.89], ["Al", 0.0, 0.793, 7.234], ["Al", 0.0, 2.566, 11.709]]}, "run_times": ["r²SCAN relaxation of a bulk crystal, in VASP, 2 runs (1 atoms): 12 to 28 s each on 16 vCPUs (AMD EPYC).", "r²SCAN bands of a bulk crystal, in VASP (1 atoms): 173 s on 16 vCPUs (AMD EPYC).", "PBEsol relaxation of a bulk crystal, in VASP, 2 runs (1 atoms): 6 to 7 s each on 16 vCPUs (AMD EPYC).", "PBEsol bands of a bulk crystal, in VASP (1 atoms): 65 s on 16 vCPUs (AMD EPYC).", "RPBE relaxation of a bulk crystal, in VASP, 2 runs (1 atoms): 6 to 8 s each on 16 vCPUs (AMD EPYC).", "RPBE bands of a bulk crystal, in VASP (1 atoms): 56 s on 16 vCPUs (AMD EPYC).", "PBEsol relaxation of a wire, in VASP, 2 runs (14 atoms): 58 to 82 s each on 32 vCPUs (AMD EPYC, Intel Xeon).", "r²SCAN relaxation of a wire, in VASP (14 atoms): 135 s on 32 vCPUs (AMD EPYC).", "r²SCAN single point of a wire, in VASP, 4 runs (14 atoms): 134 to 249 s each on 32 vCPUs (AMD EPYC, Intel Xeon).", "r²SCAN bands of a wire, in VASP (14 atoms): 363 s on 32 vCPUs (Intel Xeon).", "r²SCAN single point of a bulk crystal, in VASP (1 atoms): 85 s on 16 vCPUs (AMD EPYC).", "PBEsol bands of a wire, in VASP (14 atoms): 175 s on 32 vCPUs (AMD EPYC).", "PBEsol single point of a bulk crystal, in VASP (1 atoms): 26 s on 16 vCPUs (AMD EPYC).", "RPBE bands of a wire, in VASP (14 atoms): 169 s on 32 vCPUs (Intel Xeon).", "RPBE single point of a bulk crystal, in VASP (1 atoms): 42 s on 16 vCPUs (AMD EPYC)."]}